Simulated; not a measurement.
{"formula": "CaYO2(O2)", "space_group": "Cm", "property": "orbital make-up of the electronic states", "method": {"name": "r²SCAN, with Löwdin's projections of the states", "program": "our DFT code", "known_error": "In our tests on 61 crystals, our DFT code and VASP agreed within 0.05 eV on a centre and 1 point on a share nine times in ten, but another choice of orbitals often changes a share by 10 to 60% of itself, and typically moves a centre by 0.1 eV, or by 0.3 for an early metal's d and 0.7 for a metal's p."}, "notes": ["Our DFT code projects the states on free atoms' orbitals, made orthogonal by Löwdin's method, and our own script averages over energy, so counts and shares are approximate.", "A shell's centre is the mean energy of the middle 80% of its filled states, over all its element's atoms, and its marks are the means around their 10% and 90% points. Its count includes its share of the bonds, so a formally empty shell has one too.", "What a shell has below the lowest energy that is counted, as in the 2s bands of N, O and F, is left out, so its count can be short.", "Energies are from the valence-band top, and states are counted down to −12 eV. A shell may have gaps between its marks, so its centre is a mean and needn't be a level. Weight in a distant band can pull a mark far out, and the centre too.", "The shares of the highest filled and the lowest empty state are means over any states that are degenerate with them. Those within 0.3 eV can differ, since a flatter band nearby can outweigh that state.", "The rest of the states lies in shells that aren't named, such as most elements' outer s, or in no orbital, as between the atoms. Most metals' empty p shells aren't projected on, so their neighbours' counts and shares take in part of that weight.", "The empty d shell of Ca is projected on for the shares, and not for the counts.", "The d shells of Ca and Y are wide enough to take in part of the neighbours' states, so their weight in the filled states can be too high.", "The remaining notes are on the crystal's structure and ground state.", "Where the moments lie on non-metals, the gap in r²SCAN can be far narrower than a hybrid functional's.", "r²SCAN can choose the wrong magnetic order, or give one to a crystal that really has none."], "values": {"filled_shells": {"Y 4d": {"electrons_per_atom": 1.2, "centre_eV": -1.98, "lower_mark_eV": -4.6, "upper_mark_eV": -0.8}, "O 2p": {"electrons_per_atom": 4.6, "centre_eV": -2.42, "lower_mark_eV": -6.6, "upper_mark_eV": -0.4}}, "shares_within_0.3_eV_of_the_valence_band_top_percent": {"O 2p": 95, "Ca 3d": 2, "Y 4d": 1, "the rest": 2}, "shares_within_0.3_eV_of_the_conduction_band_bottom_percent": {"O 2p": 93, "Y 4d": 2, "Ca 3d": 2, "the rest": 3}, "shares_of_the_highest_filled_state_percent": {"O 2p": 95, "Ca 3d": 2, "the rest": 2}, "shares_of_the_lowest_empty_state_percent": {"O 2p": 91, "Ca 3d": 3, "Y 4d": 2, "the rest": 4}}, "structure": {"cell": {"a": 6.779, "b": 3.711, "c": 6.678, "beta": 96.44}, "sites": [["Ca", "2a", 0, 0, 0], ["Y", "2a", 0.3694, 0, 0.4048], ["O", "2a", 0.0413, 0, 0.3717], ["O", "2a", 0.3343, 0, 0.0804], ["O", "2a", 0.598, 0, 0.7319], ["O", "2a", 0.7768, 0, 0.6678]], "relaxed_in": "r²SCAN", "starting_structure": "a calculated one from the Alexandria database"}, "ground_state": {"method": "r²SCAN", "program": "our DFT code", "energy_above_hull_meV_per_atom": 104, "magnetic_order": "antiferromagnetic"}, "run_times": {"this_property": ["Our DFT code, r²SCAN single point with density of states, 2 runs (12 atoms, 200 k-points, 1,215-point k-mesh for the density of states, spin-polarised): 40 to 42 s each on 16 vCPUs (AMD EPYC).", "Of these, the runs added for the analysis of the shells (methods run: r²SCAN) used 11 vCPU-minutes.", "Of these, the runs added for the analysis of the band edges (methods run: r²SCAN) used 11 vCPU-minutes.", "A calculation may also rest on runs that weren't added for it."]}}